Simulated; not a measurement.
{"formula": "Eu(SO4)(OH)", "space_group": "P2_1/c", "property": "electronic permittivity and Born charges", "method": {"name": "HSE06 perturbation theory, with the ions held, on the structure from r²SCAN, in its magnetic order", "program": "dft", "known_error": "In our tests of HSE06 on 15 magnetic insulators, beside four in which it gave no value or didn't finish, the electronic permittivity was typically 6% from the measured one, and no crystal's mean error was much over 10%, except in two compounds of Eu, whose values were 20 and 51% too high, but no tested crystal was molecular or hydrogen-bonded."}, "notes": ["The indices and the reflectance, at normal incidence, hold well below the gap and above the vibrations, and the polarisability is by Clausius and Mossotti's relation. A single permittivity is a mean over directions, and the single index and the reflectance follow from the mean electronic permittivity. The principal indices are listed lowest first, and the birefringence is their spread.", "Tensors have x along a and y in the plane of a and b, and a Born tensor is that of the atom at its site's listed position, with a row for each direction of the field. An element's sites are numbered in the structure's order.", "The structure's stability wasn't tested in HSE06.", "The remaining notes are on the crystal's structure and ground state.", "r²SCAN puts Eu's filled 4f levels too high, which narrows the gap of a compound of divalent Eu or closes it, and its volume can be 5% too small. It also binds trivalent Eu too weakly, by about 0.6 eV for each Eu atom beyond its usual error, in our test against measurement.", "Beside the open 4f shell of trivalent Ce, Eu or Yb, the gap in r²SCAN usually opens at the 4f levels, and was 4 to 8 times too narrow in our tests on five oxides.", "r²SCAN can choose the wrong magnetic order, or give one to a crystal that really has none."], "caution": "Some of these results are doubtful; see the notes after them.", "structure": {"cell": {"a": 4.456, "b": 12.336, "c": 6.984, "beta": 111.12}, "sites": [["Eu", "4e", 0.1614, 0.063, 0.3015], ["H", "4e", 0.2064, 0.6533, -0.028], ["S", "4e", 0.4104, 0.1466, 0.892], ["O", "4e", 0.1969, 0.0692, 0.9506], ["O", "4e", 0.2377, 0.2493, 0.8268], ["O", "4e", 0.2287, 0.5829, 0.0379], ["O", "4e", 0.297, 0.6649, 0.4295], ["O", "4e", 0.4802, 0.0984, 0.7196]], "relaxed_in": "r²SCAN", "starting_structure": "a measured one from the Crystallography Open Database"}, "values": {"electronic_permittivity": 3.05, "refractive_index": 1.75, "principal_refractive_indices": [1.736, 1.745, 1.756], "birefringence": 0.02, "reflectance_below_the_gap": 0.074, "electronic_polarisability_Å3_per_formula_unit": 8.67, "electronic_permittivity_tensor": [[3.04, 0, 0.01], [0, 3.08, 0], [0.01, 0, 3.02]], "born_charges_e": [{"site": "Eu", "mean": 4.1, "tensor": [[4.09, -0.07, 0.02], [0.03, 4.11, -0.13], [0.05, -0.05, 4.09]]}, {"site": "H", "mean": 0.44, "tensor": [[0.39, 0.06, 0.01], [0.07, 0.53, -0.03], [0.01, 0.03, 0.38]]}, {"site": "S", "mean": 4.04, "tensor": [[3.9, 0.13, 0.01], [-0.3, 4.34, -0.19], [-0.03, 0.07, 3.87]]}, {"site": "O1", "mean": -1.8, "tensor": [[-1.95, -0.8, 0.35], [-0.78, -1.8, 0.1], [0.3, 0.05, -1.64]]}, {"site": "O2", "mean": -1.8, "tensor": [[-1.19, 0.63, -0.18], [0.67, -3.1, 0.44], [-0.2, 0.38, -1.11]]}, {"site": "O3", "mean": -1.64, "tensor": [[-2.03, -0.06, 0.1], [0, -1.35, -0.27], [0.14, -0.25, -1.54]]}, {"site": "O4", "mean": -1.65, "tensor": [[-1.65, -0.05, -0.85], [-0.09, -1.25, -0.13], [-0.83, -0.07, -2.04]]}, {"site": "O5", "mean": -1.68, "tensor": [[-1.55, 0.47, 0.54], [0.53, -1.48, -0.5], [0.56, -0.52, -2.02]]}]}, "ground_state": {"method": "r²SCAN", "program": "dft", "energy_above_hull_meV_per_atom": 0, "magnetic_order": "ferromagnetic", "kind_of_order_is_decided_in_this_method": false}, "notes_on_the_results": {"notes": ["Where the gap without exact exchange is narrow or closed, as it is here, HSE06's electronic permittivity can be far off.", "The remaining notes are on the crystal's structure and ground state.", "Its Eu has a moment of about 6 μB, which marks it as trivalent, or nearly so. The real trivalent ion has no moment in its ground state, since its orbital moment, which is left out here, cancels its spin. r²SCAN also puts its one empty majority-spin 4f level at or just above the Fermi level, which closes any real gap or makes it far too narrow.", "The magnetic order is undecided, since the lowest states are too close to rank with confidence."]}, "run_times": {"this_property": ["HSE06 single point (32 atoms, 24 k-points, spin-polarised): 3.7 min on 16 vCPUs (Intel Xeon).", "HSE06 DFPT permittivity and Born charges with their ground state (32 atoms, 24 k-points, further k-points of its own for the field's response, spin-polarised): 7.8 min on 32 vCPUs (AMD EPYC).", "Together these used 5.1 vCPU-hours."]}}